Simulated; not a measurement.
{"step": "N2H4* → 2 NH2*", "covered_by": "CO*, 10 in the cell, or 9.8 a nm²", "face": "Ru(0001)", "about": "Part of a network of reactions for the thermal atomic layer deposition of Ru on itself. The slab was cut from the crystal at rev-vdW-DF2's lattice (a = 2.711, c = 4.276 Å), and is 6.4 Å thick, with its lowest 50% of atoms held. In rev-vdW-DF2's tests of this slab with Cl, CO and an adatom, a finer k-mesh than the energies' moved an energy of adsorption by up to 0.01 eV (0.5%), a wider cell (where the site was the same) by 0.01 eV (0.6%), and more held layers by 0.07 eV (3.3%), where the percentages are of those energies' mean size.", "method": "Plane-wave PAW DFT in our DFT code. rev-vdW-DF2 made the structures and vibrations, from starts that learned potentials proposed, and r²SCAN+rVV10, optB88-vdW and RPBE are single points on those structures. optB88-vdW is close kin to rev-vdW-DF2, so their agreement shows little. RPBE has no dispersion, so it binds large fragments too weakly, to the slab and to each other. A star marks what is adsorbed. Energies are electronic, with no zero-point energy unless they say so. PET-MAD ran with D3 dispersion. The slab is Ru64, with its lowest 32 atoms held, in a cell of 1.02 nm² by 22.5 Å, with a dipole correction. Its k-mesh is 2×2 shifted for structures and 3×3 shifted for energies, which are extrapolated from a Gaussian smearing of 0.2 eV. Each energy had a search for lower electronic states. rev-vdW-DF2's also tested for a magnet, and the other methods have spin only where it found one. In a bond or a structure the slab's atoms are marked (s) and the layer's (l), and z is from the slab's highest atom under the layer alone. Atoms count as bonded within 1.22 times the sum of their covalent radii plus 0.1 Å, and hollows of different stacking aren't told apart. Wavenumbers are with the slab held still, so by the reduced mass the stretch of a bond to one of its atoms is too low, by up to about half where that atom is much the lighter. The layer is held still too, so the stretch of a heavy atom's bond to one of its light atoms can be several times too low. The layer's copies are spectators, and whatever the equation names is added to them. Every structure has that same count, which stay whole on the slab but are arranged anew, and its energy is taken against the layer alone, as its own search arranged it, which needn't be the lowest way. What is added can squeeze the spectators into the rest of a small cell, which can cost more than on a wide face at this coverage. Only a metal atom that is added, bare or in a complex, may bond to spectators, and not if one of its ligands is their like. Any other bond to one counts as another species, and so as another step. Whether such a layer would form, or last at a process's temperature, isn't tested here. Each reactant and product is at its lowest found, in a cell of its own with the whole layer.", "the_layer_alone_in_rev-vdW-DF2": {"copies_by_their_bonds": {"C to 3 Ru": 7, "C to 1 Ru": 3}}, "search": "The learned potential PET-MAD began 18 scans and 40 guesses with the bonds half made, tried tops in 112 further arrangements of the spectators, and refined the lowest. DFT tried 3 of its lowest paths, and a lower one may exist. Moves between sites, of the spectators too, are taken to be faster than the step.", "known_errors": ["Against 15 barriers of small molecules on Ru, Rh, Ir and NiAl, derived from measurements (three are those of functionals that match molecular beams, one of them RPBE), the mean absolute error was 0.41 eV (46% of the mean size) in rev-vdW-DF2, 0.50 (55%) in r²SCAN+rVV10, 0.35 (39%) in optB88-vdW and 0.16 (18%) in RPBE. On average rev-vdW-DF2 put the 7 from the gas 0.56 eV (77%) too low, the 5 splittings on the surface 0.29 eV (31%) too low and the 3 recombinations 0.28 eV (22%) too high. In rev-vdW-DF2, 29 differences between them of over 0.2 eV (0.87 on average) were 58% off, and 86% had the right sign. So rev-vdW-DF2 missed our pass mark (0.2 eV and 25%, with differences under 50% off and 85% right in sign). RPBE met it. Trends between faces are barely tested. No measured case had a halogen, a precursor or a large ligand, or was on Mo or a silicide.", "That check is of clean faces. Among spectators only two values were checked, water's binding among O on Ru and CO's barrier to burning among O on Rh (with 0.44 of a layer, against the measured 0.5), and the mean absolute error was 0.18 eV (20% of the mean size) in rev-vdW-DF2, 0.33 (37%) in r²SCAN+rVV10, 0.18 (21%) in optB88-vdW and 0.27 (30%) in RPBE. These are too few for a pass.", "A lower arrangement may exist. A fragment that is no step's reactant has seldom had such a start.", "Of 161 random states and tops on covered faces, a search twice as long from another seed found one lower by over 0.1 eV for 29 (18%), by 1.12 eV at most, and only a higher one for 25. It found one for 1 of the 2 that had none.", "In 14 random cases with no spin in the narrower cells, VASP's r²SCAN+rVV10 gave the saddles' heights over their two ends within 0.008 eV of this program's on average (1.0% of their mean size), and 0.04 eV at worst."], "outcome": "The top is a saddle that was converged on DFT's forces, with a negative curvature along its mode. DFT relaxations from its two sides gave the structures before and after it. Those could stop at 0.05 eV/Å, so either may be a shelf and no true minimum.", "top_above_the_reactants_eV": {"covered": {"rev-vdW-DF2": 0.79, "r²SCAN+rVV10": 0.91, "optB88-vdW": 0.74, "RPBE": 0.85, "range": "0.17 eV, 21% of their mean size (0.17 eV without RPBE)"}, "clean": {"rev-vdW-DF2": 0.31, "r²SCAN+rVV10": 0.4, "optB88-vdW": 0.26, "RPBE": 0.29}}, "top_above_the_free_molecule_eV": {"covered": {"rev-vdW-DF2": -1.48, "r²SCAN+rVV10": -1.59, "optB88-vdW": -1.48, "RPBE": 0.04, "range": "1.63 eV, 142% of their mean size (0.11 eV without RPBE)", "signs": "differ, but only by RPBE's"}, "clean": {"rev-vdW-DF2": -1.43, "r²SCAN+rVV10": -1.51, "optB88-vdW": -1.41, "RPBE": -0.49}}, "top_above_the_products_eV": {"covered": {"rev-vdW-DF2": 1.89, "r²SCAN+rVV10": 2.06, "optB88-vdW": 1.84, "RPBE": 1.89, "range": "0.22 eV, 11% of their mean size (0.22 eV without RPBE)"}, "clean": {"rev-vdW-DF2": 1.96, "r²SCAN+rVV10": 2.16, "optB88-vdW": 1.94, "RPBE": 1.89}}, "reaction_energy_eV": {"covered": {"rev-vdW-DF2": -1.09, "r²SCAN+rVV10": -1.15, "optB88-vdW": -1.1, "RPBE": -1.04, "range": "0.11 eV, 10% of their mean size (0.06 eV without RPBE)", "signs": "agree"}, "clean": {"rev-vdW-DF2": -1.65, "r²SCAN+rVV10": -1.76, "optB88-vdW": -1.67, "RPBE": -1.59}}, "rise_of_the_top_from_the_clean_face_eV": {"rev-vdW-DF2": -0.05, "r²SCAN+rVV10": -0.08, "optB88-vdW": -0.06, "RPBE": 0.54, "range": "0.62 eV, 340% of their mean size (0.03 eV without RPBE)", "signs": "differ, but only by RPBE's"}, "rates": {"about": "By transition-state theory, at kT/h over the highest in free energy of the top and the two sides, with no tunnelling, diffusion or count of equivalent paths. Where two fragments meet, a constant is per site, and is to be multiplied by both coverages. The adsorbate's atoms vibrate harmonically on a rigid slab, with imaginary modes and those under 50 cm⁻¹ raised to that, which understates the entropy of what is loosely bound. They leave out the layer's own vibrations and the entropy of its arrangements.", "°C": [200, 300, 400], "forward": {"rev-vdW-DF2_zero_point_change_to_the_top_eV": -0.16, "rev-vdW-DF2_prefactor_over_the_top_at_300_°C_per_s": "1.2e+13", "log10_rate_constant_per_s": {"rev-vdW-DF2": [6.2, 7.5, 8.4], "r²SCAN+rVV10": [4.9, 6.4, 7.5], "optB88-vdW": [6.7, 7.9, 8.8], "RPBE": [5.5, 6.9, 8.0], "range": [1.8, 1.5, 1.3], "range_without_RPBE": [1.8, 1.5, 1.3]}}, "backward": {"rev-vdW-DF2_zero_point_change_to_the_top_eV": -0.04, "rev-vdW-DF2_prefactor_over_the_top_at_300_°C_per_s": "6.4e+12", "log10_rate_constant_per_s": {"rev-vdW-DF2": [-6.9, -3.4, -1.0], "r²SCAN+rVV10": [-8.8, -5.0, -2.3], "optB88-vdW": [-6.5, -3.1, -0.7], "RPBE": [-7.0, -3.5, -1.0], "range": [2.3, 1.9, 1.6], "range_without_RPBE": [2.3, 1.9, 1.6]}}, "from_the_gas": {"about": "Of an ideal gas that is trapped at every collision, and then either leaves or takes this step, on 15 sites a nm². It assumes a free way to where the path begins, which may be a ready hole in the layer, so the real chance may be orders of magnitude lower.", "collisions_per_site_and_s_at_10_Pa": [14000.0, 13000.0, 12000.0], "log10_chance_per_collision_if_the_way_in_is_free": {"rev-vdW-DF2": [0.0, 0.0, 0.0], "r²SCAN+rVV10": [0.0, 0.0, 0.0], "optB88-vdW": [0.0, 0.0, 0.0], "RPBE": [-5.0, -4.9, -4.7], "range": [5.0, 4.9, 4.7], "range_without_RPBE": [0.0, 0.0, 0.0]}}}, "in_rev-vdW-DF2": {"apart": {"N2H4*": "N to 1 Ru (×2)", "NH2*": "N to 2 Ru"}, "along_the_path": {"before": {"eV_against_the_top_on_the_structures_mesh": -0.8, "parting_N1–N4_Å": 1.47, "bonded": "N to 1 Ru (×2)"}, "top": {"eV_against_the_top_on_the_structures_mesh": 0.0, "parting_N1–N4_Å": 2.15, "bonded": "N to 1 Ru (×2)"}, "after": {"eV_against_the_top_on_the_structures_mesh": -1.1, "parting_N1–N4_Å": 3.21, "bonded": "N to 1 Ru; N to 2 Ru"}}, "at_the_top": {"bonds_to_the_slab_Å": {"N1–Ru(s)": [1.99], "N4–Ru(s)": [2.0]}, "own_bonds_Å": {"N1–H2": 1.03, "N1–H3": 1.03, "N4–H5": 1.03, "N4–H6": 1.03}, "bader_charge_e": -0.09, "bader_charges_e": {"N1": -0.86, "H2": 0.41, "H3": 0.42, "N4": -0.88, "H5": 0.39, "H6": 0.43}, "work_function_eV": {"the_layer_alone": 6.91, "with_it": 6.37}, "wavenumbers_cm-1": "243i 220 247 267 463 475 551 582 695 748 774 781 1483 1501 3276 3302 3402 3409", "to_the_nearest_spectators_Å": ["H6–O(l) 1.98", "H3–O(l) 2.12", "H2–O(l) 2.34"], "structure_Å": "N1 0.00 0.00 1.96; H2 -0.67 0.52 2.54; H3 0.52 -0.68 2.52; N4 1.51 1.53 1.95; H5 2.26 0.93 2.31; H6 1.13 2.11 2.70; Ru(s) -0.20 -0.17 -0.01; Ru(s) 1.19 2.07 0.04; O(l) -0.56 3.14 2.66; O(l) 2.46 -1.53 2.52; O(l) -2.87 1.32 2.68"}}, "doubts": ["The barrier to getting through the layer from the gas has no estimate here, and may be what limits this step."], "run_times": ["a search for a fragment's layers with the learned potential PET-MAD (104 atoms): 2,716 s on 16 vCPUs (AMD EPYC).", "anneals by molecular dynamics, and relaxations with a learned potential, and not DFT (84 atoms): 67 s on one shared H100.", "relaxations with a learned potential, and not DFT (84 atoms): 2 s on one shared H100.", "rev-vdW-DF2 relaxation of a slab in our DFT code, 4 runs (84 atoms): 60 to 220 s each on 16 vCPUs (AMD EPYC, Intel Xeon).", "rev-vdW-DF2 single point on a slab in our DFT code, with a search for lower electronic states, 3 runs (84 to 90 atoms): 22 to 894 s each on 16 vCPUs (AMD EPYC, Intel Xeon).", "a search for a fragment's poses with the learned potential PET-MAD (70 atoms): 143 s on 16 vCPUs (AMD EPYC).", "a search for a step's saddles with the learned potential PET-MAD, 2 runs (70 to 90 atoms): 854 to 1,368 s each on 16 vCPUs (AMD EPYC, Intel Xeon).", "a search for a fragment's poses among spectators with the learned potential PET-MAD (90 atoms): 293 s on 16 vCPUs (AMD EPYC).", "rev-vdW-DF2 search for a saddle and its ends in our DFT code, with the learned potential PET-MAD choosing the steps (90 atoms): 788 s on 16 vCPUs (AMD EPYC).", "r²SCAN+rVV10 single point on a slab in our DFT code, with a search for lower electronic states, 2 runs (84 to 90 atoms): 137 to 180 s each on 16 vCPUs (AMD EPYC).", "optB88-vdW single point on a slab in our DFT code, with a search for lower electronic states, 2 runs (84 to 90 atoms): 42 to 126 s each on 16 vCPUs (AMD EPYC, Intel Xeon).", "RPBE single point on a slab in our DFT code, with a search for lower electronic states, 2 runs (84 to 90 atoms): 32 to 120 s each on 16 vCPUs (AMD EPYC, Intel Xeon).", "rev-vdW-DF2 force constants of an adsorbate by finite differences in our DFT code (90 atoms): 988 s on 16 vCPUs (Intel Xeon)."]}